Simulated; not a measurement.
{"formula": "Li4GeIrO6", "space_group": "C2", "property": "magnetic ground state among collinear orders", "method": {"name": "r²SCAN", "program": "The DFT code, and the DFT code for spin–orbit coupling, in r²SCAN's locally collinear form", "known_error": "On insulators without a U in our tests, it told rightly whether a magnet has a net moment or is an antiferromagnet in 124 of 135, missed measured ordered moments by 0.4 μB on average, and gave an order to 9 of 22 that really have none. Its competing phases and elements may have used any of our builds. Put on one zero, their energies agreed within 0.13 meV per atom in nine of ten, but about one magnetic run in fifty ended in another state."}, "notes": ["The moments are spins alone, and a site's is that within a sphere whose radius is about 0.4 of its atom's shortest bond. That holds only a third to three quarters of a 4d or 5d ion's spin.", "A label such as O2 counts that element's sites, in the structure's order.", "The values with spin–orbit coupling rest on a further run, with no atom moved and the spins started along c. All the others leave it out.", "The ground state's two gaps alone don't show whether spin–orbit coupling has inverted the bands.", "The magnetic orders were compared without spin–orbit coupling, which is strong on Ir, and can change which is lowest."], "caution": "Some of these results are doubtful; see the notes after them.", "values": {"magnetic_order": "antiferromagnetic", "kind_of_order_is_decided_in_this_method": true, "net_moment_μB_per_formula_unit": 0.0, "site_moments_μB": {"Ir": [0.46, -0.46], "O2": [0.11, -0.11]}, "with_spin_orbit": {"sizes_of_spin_moments_μB": {"Ir": 0.19}}, "without_it_on_the_same_k_points": {"sizes_of_spin_moments_μB": {"Ir": 0.47}}, "list_of_orders": [{"order": "the ground state's order (spins opposed in 1/3 of the Ir–Ir pairs at 5.06 Å and none at 5.12 Å)", "energy_meV_per_magnetic_atom": -2.0}, {"order": "parallel spins", "energy_meV_per_magnetic_atom": 0}, {"order": "spins opposed in 1/3 of the Ir–Ir pairs at 5.06 Å and all at 5.12 Å", "energy_meV_per_magnetic_atom": 4.1}, {"order": "spins opposed in 2/3 of the Ir–Ir pairs at 5.06 Å and all at 5.12 Å", "energy_meV_per_magnetic_atom": 6.2}, {"order": "spins opposed in all of the Ir–Ir pairs at 5.06 Å and none at 5.12 Å", "energy_meV_per_magnetic_atom": 9.8}]}, "structure": {"cell": {"a": 5.124, "b": 8.726, "c": 5.053, "beta": 110.35}, "sites": [["Li", "2a", 0, 0, 0], ["Li", "2a", 0, 0.3208, 0], ["Li", "2a", 0, 0.6697, 0], ["Li", "2b", 0, 0.168, 0.5], ["Ge", "2b", 0, 0.4962, 0.5], ["Ir", "2b", 0, 0.8342, 0.5], ["O", "4c", 0.2241, 0.657, 0.7272], ["O", "4c", 0.2348, 0.4892, 0.2756], ["O", "4c", 0.2397, 0.3451, 0.7297]], "relaxed_in": "r²SCAN", "starting_structure": "a calculated one from the Open Quantum Materials Database"}, "ground_state": {"method": "r²SCAN", "program": "The DFT code, and the DFT code for spin–orbit coupling, in r²SCAN's locally collinear form", "energy_above_hull_meV_per_atom": 17}, "notes_on_the_results": {"notes": ["By their coarse meshes of k-points, the list's energies can be several meV off.", "Spins are opposed in 1/3 of the Ir–Ir pairs at 5.06 Å and in none at 5.12 Å. The spins form alternating (001) layers, 4.7 Å apart.", "This is the lowest state found from eight collinear starts. The list's distances and energies, per Ir, are from rougher runs with fewer k-points, on the structure relaxed from parallel spins. With the full k-points, and relaxed only where that promised a gain, this state lies 2.0 meV per Ir below parallel spins. Relaxing this order promised next to no gain, so its structure is the one to which the parallel start relaxed. The list leaves out further states, from +8.5 up. In the list, the state at 0 is a metal.", "Without a U, the gap in r²SCAN of a compound with moments on an open d shell can be several times too narrow.", "The two runs' gaps are 0.46 eV with the coupling and 0.33 eV without it. The gap with the coupling is given as it stands, so its difference from the ground state's own gap includes the change of PAW data. The spins' common axis was held where it started, and another may be lower in energy.", "With spin–orbit coupling, Ir's spin density can point many ways within each atom, and r²SCAN has no unique form for that. The run with it takes the locally collinear form, which follows the spin's direction at each point. The gap and Ir's spin can depend strongly on that choice, and on the code. The projected form, which is the DFT code's default and takes only the spin along one axis, tends to give narrower gaps, and the multicollinear form wider ones. None is known to be the most accurate.", "The integral of the spin density's size, whatever its direction, is 1.03 μB per formula unit with the coupling and 1.06 without it."]}}